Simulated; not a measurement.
{"formula": "Ta4NbGe3", "space_group": "I4/mcm", "property": "plasma frequency and Fermi velocity", "method": {"name": "r²SCAN", "program": "The DFT code and BoltzTraP2 26.3.1", "known_error": "In our tests on 28 metals, its plasma frequencies missed the measured ones by 13% in the median and were mostly too high, most of all in the magnets Fe and FeSn, at 1.7 and 2.6 times the measured."}, "notes": ["BoltzTraP2 interpolated the bands from 1380 irreducible k-points. The sums over the Fermi surface are at 300 K, without spin–orbit coupling. The plasma frequency is Drude's, unscreened. All electrons are taken to have one mean free path λ, which isn't calculated. Correlations that make electrons heavier are left out."], "values": {"plasma_frequency_eV": 2.49, "rms_fermi_velocity_1e5_m_per_s": 3.04, "resistivity_times_mean_free_path_1e-16_ohm_m2": 26.8, "lowest_plasma_frequency_eV": 2.23, "highest_plasma_frequency_eV": 2.95, "resistivity_times_mean_free_path_along_best_axis_1e-16_ohm_m2": 21.7, "resistivity_times_mean_free_path_along_worst_axis_1e-16_ohm_m2": 30.3}, "structure": {"cell": {"a": 10.131, "c": 5.138}, "sites": [["Ta", "16k", 0.0747, 0.2225, 0], ["Nb", "4b", 0, 0.5, 0.25], ["Ge", "4a", 0, 0, 0.25], ["Ge", "8h", 0.1668, 0.6668, 0]], "relaxed_in": "r²SCAN", "starting_structure": "a calculated one, made by putting other elements into a structure from the Materials Project or the Crystallography Open Database and relaxing it with the learned potential PET-OMat"}, "ground_state": {"method": "r²SCAN", "program": "dft", "energy_above_hull_meV_per_atom": 29, "magnetic_order": "none"}, "notes_on_the_results": {"notes": ["The plasma frequency is 2.23 eV in the ab plane and 2.95 along c, with a root mean square of 2.49. On their own k-mesh, these sums have 0.42 states per eV and atom at the Fermi level.", "The resistivity times λ is 30.3 × 10⁻¹⁶ Ω m² in the ab plane and 21.7 along c, with a harmonic mean of 26.8."]}, "run_times": {"this_property": ["r²SCAN single point with band energies, 10 runs (16 atoms, 160 k-points): from 10 s (bands at 42 k-points) to 44 s (bands at 320 k-points) on 16 vCPUs (AMD EPYC), summing to 5.5 min.", "BoltzTraP2, band interpolation and Boltzmann transport, 5 runs (16 atoms, 8 bands): from 3 s (42 irreducible k-points) to 18 s (1,380 irreducible k-points) on 4 vCPUs (AMD EPYC), summing to 35 s.", "Together these used 90 vCPU-minutes."]}}